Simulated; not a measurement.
{"step": "SiH3SiHSiH3* → SiH3SiH* + SiH3*", "face": "CoSi₂(110)", "about": "Part of a network of reactions for the thermal atomic layer deposition of CoSi2 on itself. The slab was cut from the crystal at rev-vdW-DF2's lattice (a = 5.349 Å), and is 7.6 Å thick, with its lowest 60% of atoms held and Co and Si outermost. In rev-vdW-DF2 its surface energy is 16% above that of the lowest face that was tried, (111), at chemical potentials midway between those of the film's equilibria with its two neighbouring solids. In rev-vdW-DF2's tests of this slab with Cl, CO and an adatom, a finer k-mesh than the energies' moved an energy of adsorption by up to 0.03 eV (1.8%), a wider cell (where the site was the same) by 0.02 eV (1.3%), and more held layers by 0.03 eV (1.8%), where the percentages are of those energies' mean size.", "method": "Plane-wave PAW DFT in our DFT code. rev-vdW-DF2 made the structures and vibrations, from starts that learned potentials proposed, and r²SCAN+rVV10, optB88-vdW and RPBE are single points on those structures. optB88-vdW is close kin to rev-vdW-DF2, so their agreement shows little, and RPBE has no dispersion, so it binds large fragments too weakly. A star marks what is adsorbed. Each fragment is alone in its cell on a clean face, where a film that grows is crowded and rough. Energies are electronic, with no zero-point energy unless they say so. The slab is Co30Si60, with its lowest 54 atoms held, in a cell of 1.21 nm² by 25 Å, with a dipole correction. Its k-mesh is 2×2 shifted for structures and 3×3 shifted for energies, which are extrapolated from a Gaussian smearing of 0.2 eV. Each energy had a search for lower electronic states. rev-vdW-DF2's also tested for a magnet, and the other methods have spin only where it found one. Wavenumbers are with the slab held still, so by the reduced mass the stretch of a bond to one of its atoms is too low, by up to about half where that atom is much the lighter. Reactants and products are each at their lowest found, and apart, from runs that aren't among those timed here. Atoms count as bonded within 1.22 times the sum of their covalent radii plus 0.1 Å, and hollows of different stacking aren't told apart.", "search": "The learned potential PET-MAD began 18 scans and 40 guesses with the bonds half made, and refined the lowest. A second search began from a low pose of SiH3SiHSiH3* that DFT had relaxed, and DFT also tried pulling that apart. DFT tried 1 of the lowest paths, and a lower one may exist. Moves between sites and conformers are taken to be faster than the step. One calculator jumped between all these structures, which is the likely cause of any warning on its trajectory's energy.", "known_errors": ["Against 15 barriers of small molecules on Ru, Rh, Ir and NiAl, derived from measurements (three are those of functionals that match molecular beams, one of them RPBE), the mean absolute error was 0.41 eV (46% of the mean size) in rev-vdW-DF2, 0.50 (55%) in r²SCAN+rVV10, 0.35 (39%) in optB88-vdW and 0.16 (18%) in RPBE. On average rev-vdW-DF2 put the 7 from the gas 0.56 eV (77%) too low, the 5 splittings on the surface 0.29 eV (31%) too low and the 3 recombinations 0.28 eV (22%) too high. In rev-vdW-DF2, 29 differences between them of over 0.2 eV (0.87 on average) were 58% off, and 86% had the right sign. So rev-vdW-DF2 missed our pass mark (0.2 eV and 25%, with differences under 50% off and 85% right in sign). RPBE met it. Trends between faces are barely tested. No measured case had a halogen, a precursor or a large ligand, or was on Mo or a silicide.", "A random 162 steps were searched again on PET-MAD alone, about three times as hard and from another seed. In rev-vdW-DF2 its top was over 0.1 eV lower (about 14% of a typical barrier) in 24, and that much higher in 11. Only 10 of the lower ones were converged saddles that lead to the products, and those were at most 0.5 eV lower.", "As a test of the program alone, VASP made r²SCAN+rVV10 single points on the same structures for 1099 steps of smaller fragments without spin. Its barriers differed from our DFT code's by a mean 0.004 eV (0.6% of their mean size), and by at most 0.03."], "outcome": "On the lowest proposed path DFT found no saddle, and its start relaxed straight to the products. The top is no stationary point: DFT relaxed it with its reacting coordinates held where PET-MAD's path was highest, and with springs on any other bond within the adsorbate that was about to part.", "top_above_the_reactants_eV": {"r²SCAN+rVV10": 0.87, "optB88-vdW": 0.51, "RPBE": 0.51}, "reaction_energy_eV": {"rev-vdW-DF2": -0.45, "r²SCAN+rVV10": -0.41, "optB88-vdW": -0.52, "RPBE": -0.5, "range": "0.11 eV, 23% of their mean size (0.11 eV without RPBE)", "signs": "agree"}, "rates": {"about": "By transition-state theory, at kT/h over the highest in free energy of the top and the two sides, with no tunnelling, diffusion or count of equivalent paths. Where two fragments meet, a constant is per site, and is to be multiplied by both coverages. The adsorbate's atoms vibrate harmonically on a rigid slab, with imaginary modes and those under 50 cm⁻¹ raised to that, which understates the entropy of what is loosely bound.", "°C": [200, 300, 400], "forward": {"rev-vdW-DF2_zero_point_change_to_the_top_eV": 0.04, "rev-vdW-DF2_prefactor_over_the_top_at_300_°C_per_s": "2.6e+13", "log10_rate_constant_per_s": {"rev-vdW-DF2": [5.8, 7.2, 8.1], "r²SCAN+rVV10": [3.7, 5.4, 6.6], "optB88-vdW": [7.5, 8.6, 9.3], "RPBE": [7.5, 8.6, 9.3], "range": [3.8, 3.2, 2.7], "range_without_RPBE": [3.8, 3.2, 2.7]}}, "backward": {"rev-vdW-DF2_zero_point_change_to_the_top_eV": 0.01, "rev-vdW-DF2_prefactor_over_the_top_at_300_°C_per_s": "3.1e+13", "log10_rate_constant_per_s": {"rev-vdW-DF2": [1.4, 3.5, 5.0], "r²SCAN+rVV10": [-0.3, 2.1, 3.8], "optB88-vdW": [2.4, 4.3, 5.7], "RPBE": [2.5, 4.5, 5.8], "range": [2.8, 2.4, 2.0], "range_without_RPBE": [2.7, 2.2, 1.9]}}}, "in_rev-vdW-DF2": {"apart": {"SiH3SiHSiH3*": "Si to 1 Co and 1 Si; H to 1 Si; Si to 1 Co and 2 Si (×2); H to 1 Co", "SiH3*": "Si to 1 Co and 1 Si; H to 1 Co", "SiH3SiH*": "Si to 1 Co and 2 Si (×2); H to 1 Co"}, "along_the_path": {"top": {"eV_against_the_top_on_the_structures_mesh": 0.0, "parting_Si1–Si5_Å": 2.42, "bonded": "Si to 1 Co and 1 Si (×2); H to 1 Co"}, "after": {"eV_against_the_top_on_the_structures_mesh": -0.28, "parting_Si1–Si5_Å": 3.61, "bonded": "Si to 1 Co and 1 Si; H to 1 Co; Si to 1 Co and 2 Si"}}, "at_the_top": {"bonds_to_the_slab_Å": {"Si1–Co(s)": [2.36], "Si1–Si(s)": [2.62], "H2–Co(s)": [1.54], "Si5–Co(s)": [2.35], "Si5–Si(s)": [2.47]}, "own_bonds_Å": {"Si1–H2": 1.77, "Si1–H3": 1.5, "Si1–H4": 1.51, "Si1–Si5": 2.42, "Si5–H6": 1.5, "Si5–Si7": 2.36, "Si7–H8": 1.49, "Si7–H9": 1.49, "Si7–H10": 1.5}, "bader_charge_e": 0.04, "bader_charges_e": {"Si1": 1.6, "Si5": 0.59, "Si7": 2.03}, "work_function_eV": {"clean": 5.09, "with_it": 4.88}, "d_band_centre_of_the_bonded_atoms_when_clean_eV": -1.17, "largest_move_of_a_slab_atom_Å": 0.17, "wavenumbers_cm-1": "37 53 85 104 122 167 196 267 348 369 418 425 464 495 571 585 644 650 828 875 900 903 926 1792 2052 2094 2122 2125 2149 2165", "structure_Å": "Si1 0.00 0.00 2.20; H2 -1.52 0.67 1.59; H3 1.03 1.03 2.53; H4 -0.82 -0.18 3.45; Si5 0.97 -2.21 2.00; H6 2.38 -2.21 2.49; Si7 -0.48 -3.34 3.47; H8 -1.89 -2.99 3.11; H9 -0.28 -4.81 3.36; H10 -0.21 -2.89 4.87; Co(s) -1.09 0.38 0.14; Si(s) 0.67 -1.00 -0.13; Co(s) 0.21 -3.21 0.01"}}, "run_times": ["a search for a fragment's poses with the learned potential PET-MAD (100 atoms): 1,101 s on 16 vCPUs (AMD EPYC).", "a search for a step's saddles with the learned potential PET-MAD, 2 runs (100 atoms): 1,531 to 1,883 s each on 16 vCPUs (AMD EPYC).", "rev-vdW-DF2 search for a saddle and its ends in our DFT code, with the learned potential PET-MAD choosing the steps, 2 runs (100 atoms): 1,383 to 2,178 s each on 16 vCPUs (AMD EPYC).", "rev-vdW-DF2 relaxation of a slab in our DFT code (90 atoms): 25 s on 16 vCPUs (AMD EPYC).", "rev-vdW-DF2 single point on a slab in our DFT code, with a search for lower electronic states, 3 runs (90 to 100 atoms): 59 to 470 s each on 16 vCPUs (AMD EPYC, Intel Xeon).", "r²SCAN+rVV10 single point on a slab in our DFT code, with a search for lower electronic states, 2 runs (90 to 100 atoms): 132 to 317 s each on 16 vCPUs (AMD EPYC).", "optB88-vdW single point on a slab in our DFT code, with a search for lower electronic states, 2 runs (90 to 100 atoms): 61 to 154 s each on 16 vCPUs (AMD EPYC, Intel Xeon).", "RPBE single point on a slab in our DFT code, with a search for lower electronic states, 2 runs (90 to 100 atoms): 38 to 51 s each on 16 vCPUs (AMD EPYC, Intel Xeon).", "rev-vdW-DF2 force constants of an adsorbate by finite differences in our DFT code, 2 runs (100 atoms): 314 to 823 s each on 16 vCPUs (AMD EPYC)."]}